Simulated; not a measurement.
{"reaction": "[V(H₂O)₆]³⁺ + C₂H₃O₂⁻ ⇌ [V(C₂H₄O₂)(OH)(H₂O)₄]²⁺ + H₂O", "what": "Binding of C₂H₃O₂⁻, to give V(III) with 1 × acetate, at a net charge of +2", "ligand": {"name": "acetate", "as_a_neutral_molecule": "C₂H₄O₂", "SMILES_without_its_movable_protons,_and_with_its_donors_numbered": "[O-:1]C(C)=[O:2]"}, "about": "An equilibrium in water at 25 °C and infinite dilution, of the sort that decides what wet etches, cleans and polishes dissolve and keep in solution. A complex here has one central atom, and is given in its lowest form found, with whatever number of bound waters that has. Ions and ligands are crossed to fill series, so many of these species would really precipitate, polymerise or react further, or form too slowly to be seen, and none of that is considered.", "series": ["Binding of C₂H₃O₂⁻, to give M(III) with 1 × acetate, at a net charge of +2", "Binding of L, with a charge of −1, to give V(III) with 1 × L, at a net charge of +2", "Binding of C₂H₃O₂⁻, to give V(III) with n × acetate, at a net charge of +3 − n"], "method": {"solvent": "There are two models of the water, both inside a continuum. The fuller one gives each solute 12 explicit outer waters, beyond any that are bound to its centre. The other has no outer waters. The continuum has no hydrogen bonds, and hydrates small or highly charged ions too weakly, so without outer waters a reaction that neutralises charge is often too favourable by many powers of ten.", "structures": "The learned potential OrbMol-v2, with a cheap continuum and corrections from DFT, searched the number of bound waters, the donors, the protons' places, the shape and the conformation. The lowest forms were then relaxed in B3LYP-D4 by PySCF, in C-PCM water with SMD's radii, with def2-SVP on H to F, def2-TZVP on heavier atoms (less the main groups' f functions), and diffuse functions on N, chalcogens and halogens. They were ranked by their free energy in ωB97M-V, the main method, less 8 kJ/mol for each bound water, which is our estimate of its gain from outer waters. The lowest was given outer waters, as were any close second and any likely form with one or two more bound waters, which may last only among outer ones. The lowest of those was then taken, by that method and the potential's vibrations, or by DFT's own where those were in doubt. It's used in every method. The model with no outer waters uses the form from which that cluster was begun, which needn't be its own lowest. Except under its clusters, a species is described below as it is with no outer waters.", "outer_waters": "The learned potential searched about 250 arrangements of the outer waters on that form, and B3LYP-D4 relaxed the whole of the likeliest cluster in which the solute keeps its protons and ligands. Its vibrations are from one-sided differences of DFT's forces, less the potential's estimate of their anharmonic error. A solute X has the chemical potential of X(H₂O)₁₂, less that of (H₂O)₁₂ at a twelfth of the liquid's concentration. One minimum so stands for the liquid's many arrangements. Bound waters may come off as it relaxes, which leaves more than 12 outer ones, and those further ones are subtracted at water's own chemical potential. The solute's conformation isn't searched again among the waters, so it may keep an inner hydrogen bond that they would really open. A free ligand, or an ion with only water's ligands, usually has the mean of two or three independent searches. Any CCSD(T) value with outer waters is ωB97M-V's, plus what CCSD(T) changes in the reaction without them, in which each proton is for this counted as H₃O⁺ less H₂O. There is none if a species has another form among the waters.", "free_energies": "All methods share the terms for nuclear motion: a rigid rotor with B3LYP-D4's unscaled harmonic vibrations, from differences of its forces, with Grimme's free-rotor entropy for modes under about 100 cm⁻¹. Small imaginary wavenumbers, which waters' nearly free turns often give, count as real. The terms include the spin's multiplicity and the symmetry number, which for a complex and its clusters is that of its donors on the nearest ideal polyhedron, halved if it's chiral and its ligand isn't. A linear complex has the whole molecule's, if that is larger. Other forms, conformers and orbital degeneracy aren't counted. Solutes are at 1 mol/L, and water is the pure liquid.", "further_searches": "DFT also relaxed a form of [V(C₂H₄O₂)(OH)(H₂O)₄]²⁺ that was taken from a like ion or from a second search, and compared it with outer waters.", "energies": "Final energies are single points by PySCF, in the def2-TZVPD basis with density fitting, in SMD's continuum of water at 25 °C, with SMD18's radii for Br and I and at least 2 Å for each metal. Elements past Kr have def2's scalar-relativistic core potentials, and there is no other relativity, no spin–orbit coupling and no counterpoise correction. The second continuum is C-PCM, with 1.2 times the van der Waals radii (1.32 Å for H, and at least 2.4 Å for metals) and no surface tensions. The values in a vacuum are on the same structures. There most ions with two or more negative charges don't bind their last electrons, which only the basis holds in. Open shells are unrestricted. Several fillings of the centre's open shell were tried where its levels lie close.", "water": "With outer waters, a water molecule's chemical potential is the step from (H₂O)₁₂ to (H₂O)₁₃, by the means of about 16 searches of each. Without them, it's that of one molecule in the continuum, at 55.34 mol/L.", "properties": "Charges, spins and Wiberg's bond orders are of ωB97M-V's orbitals in SMD, in intrinsic atomic orbitals that are built on the free atoms' Hartree–Fock orbitals. The frontier levels are that calculation's too, where the lowest empty one is often a diffuse state, and the dipole is about the centre of mass.", "tests": "Of 464 species that were searched again with twice the starts, 13 came out over 14 kJ/mol lower with outer waters, which is 2.5 powers of ten in a constant, and 13 as much higher. The largest fall was 25 kJ/mol. Of 925 searches of outer waters on ions that had several, 1 ended over 25 kJ/mol above their middle one, or the lower of two. Such a stray is left out, but wouldn't be noticed in a complex with a ligand, which nearly always has only one. In 189 reactions with no outer waters, ωB97M-V/def2-QZVPPD was 2.9 kJ/mol from the main method on average (4.2% of their free energies' mean size). In 189 reactions with no outer waters, ωB97M-V by Psi4 was 0.9 kJ/mol from the main method on average (1.3% of their free energies' mean size).", "runs": "The runs below include those on rival forms, whose warnings needn't apply to the forms that are used."}, "results": [{"model": "with 12 outer waters", "equation": "[V(H₂O)₆]³⁺ + C₂H₃O₂⁻ ⇌ [V(C₂H₄O₂)(OH)(H₂O)₄]²⁺ + H₂O", "known_error": "Against 553 binding constants that were measured, or follow from measured constants, ωB97M-V's values with 12 outer waters were 2.5 powers of ten off on average (50% of their mean size), with a mean error of +1.8. The other methods' average misses were: PBE0-D3(BJ) 3.3, r²SCAN-D4 2.9, CCSD(T) 2.5 (on 131). Between like-charged cases that differ only in the ion or the ligand, the 2741 changes were off by 67% of their measured mean size, and 92% of the 1754 of a power of ten or more had the right sign. Within one oxidation state, the 2708 changes were off by 67% of their measured mean size, and 92% of the 1736 of a power of ten or more had the right sign. The check of ωB97M-V, whose marks were 2 powers of ten, 50% and 85%, was missed. For the 270 with a ligand that we class, like this one, as binding by one donor, the mean error was +0.3, with a standard deviation of 1.9. For the 51 with this case's charges, the mean error was +0.3, with a standard deviation of 2.1. For the 17 with this ligand, the mean error was +0.6, with a standard deviation of 1.3. Too few have this ion to give an error for those.", "scatter": "Independent searches of one solute's outer waters scatter by about 6 kJ/mol, which here is a standard deviation of about 1.3 in the value.", "log₁₀ K of binding": {"ωB97M-V": 2.4, "PBE0-D3(BJ)": 3.1, "r²SCAN-D4": 3.7}, "agreement": "The 3 methods agree in sign, and span 1.3, or 54% of ωB97M-V's value. They share the structures and the model of the water, whose errors aren't in that spread."}, {"model": "with no outer waters", "equation": "[V(H₂O)₆]³⁺ + C₂H₃O₂⁻ ⇌ [V(C₂H₄O₂)(OH)(H₂O)₄]²⁺ + H₂O", "known_error": "Against 553 binding constants that were measured, or follow from measured constants, ωB97M-V's values with no outer waters were 9.3 powers of ten off on average (185% of their mean size), with a mean error of +9.3. The other methods' average misses were: PBE0-D3(BJ) 10.0, r²SCAN-D4 10.1, LC-ωPBE-D3(BJ) 10.4, CCSD(T) 9.1 (on 188). Between like-charged cases that differ only in the ion or the ligand, the 2741 changes were off by 121% of their measured mean size, and 93% of the 1754 of a power of ten or more had the right sign. Within one oxidation state, the 2708 changes were off by 120% of their measured mean size, and 93% of the 1736 of a power of ten or more had the right sign. The check of ωB97M-V, whose marks were 2 powers of ten, 50% and 85%, was missed. For the 270 with a ligand that we class, like this one, as binding by one donor, the mean error was +6.9, with a standard deviation of 5.1. For the 51 with this case's charges, the mean error was +10.5, with a standard deviation of 5.4. For the 17 with this ligand, the mean error was +5.8, with a standard deviation of 2.4. Too few have this ion to give an error for those.", "log₁₀ K of binding": {"ωB97M-V": 14.9, "PBE0-D3(BJ)": 15.9, "r²SCAN-D4": 17.2, "LC-ωPBE-D3(BJ)": 15.0}, "agreement": "The 4 methods agree in sign, and span 2.3, or 15% of ωB97M-V's value. They share the structures and the model of the water, whose errors aren't in that spread.", "in_another_continuum": {"ωB97M-V in C-PCM": 25.4}}], "free_energy's_parts_kJ_per_mol": {"ωB97M-V energy in a vacuum": -1444.1, "ωB97M-V SMD solvation": 1343.4, "B3LYP-D4 nuclear motion, with spin and symmetry": 15.4, "total with no outer waters": -85.3, "ωB97M-V change to the model with outer waters": 71.4, "total with 12 outer waters": -13.9}, "species": [{"species": "[V(H₂O)₆]³⁺", "spin": "triplet", "spins_tried": ["triplet"], "ωB97M-V_⟨S²⟩": 2.004, "coordination_number": 6, "shape": "octahedral", "bonds_to_the_centre": [{"donor": "H₂O", "B3LYP-D4_lengths_Å": [2.014, 2.016, 2.017, 2.018, 2.018, 2.019], "ωB97M-V_bond_orders": [0.4, 0.39, 0.39, 0.39, 0.39, 0.39]}], "ωB97M-V_charges_e": {"V": 1.59, "H₂O, on average": 0.24}, "ωB97M-V_spin_on_the_centre": 1.97, "most_positive_proton": {"on": "O", "ωB97M-V_charge_e": 0.457, "B3LYP-D4_bond_length_Å": 0.973}, "ωB97M-V_levels_eV": {"highest filled": -11.356, "lowest empty": -1.469}, "ωB97M-V_dipole_D": 0.09, "ωB97M-V_SMD_solvation_energy_kJ_per_mol": -1958.1, "B3LYP-D4_zero_point_energy_kJ_per_mol": 390.8, "B3LYP-D4_symmetric_stretch_of_the_bonds_to_the_centre_cm⁻¹": 462, "symmetry_number": 24, "searched": {"relaxations by the learned potential": 396, "constitutions ranked by DFT": 11, "forms that DFT began to relax": 12}, "other_forms": [{"form": "[V(H₂O)₇]³⁺", "spin": "triplet", "shape": "capped octahedral", "donors": {"H₂O": 7}, "free_energy_above_it_with_no_outer_waters_kJ_per_mol": {"ωB97M-V": 31.0, "PBE0-D3(BJ)": 37.1, "r²SCAN-D4": 25.1, "LC-ωPBE-D3(BJ)": 40.8}}], "its_clusters_with_outer_waters": [{"hydrogen_bonds_given_to_the_outer_waters": 12, "hydrogen_bonds_taken_from_them": 0, "ωB97M-V_charge_on_them_e": 1.01, "B3LYP-D4_bonds_to_the_centre_Å": {"H₂O": [1.997, 2.002, 2.017, 2.025, 2.027, 2.049]}, "ωB97M-V_chemical_potential_less_that_with_no_outer_waters_kJ_per_mol": -100.6}, {"hydrogen_bonds_given_to_the_outer_waters": 12, "hydrogen_bonds_taken_from_them": 0, "ωB97M-V_charge_on_them_e": 1.0, "B3LYP-D4_bonds_to_the_centre_Å": {"H₂O": [1.995, 2.015, 2.022, 2.028, 2.03, 2.049]}, "ωB97M-V_chemical_potential_less_that_with_no_outer_waters_kJ_per_mol": -93.8}, {"hydrogen_bonds_given_to_the_outer_waters": 12, "hydrogen_bonds_taken_from_them": 0, "ωB97M-V_charge_on_them_e": 1.02, "B3LYP-D4_bonds_to_the_centre_Å": {"H₂O": [1.991, 2.0, 2.016, 2.017, 2.039, 2.046]}, "ωB97M-V_chemical_potential_less_that_with_no_outer_waters_kJ_per_mol": -111.9}]}, {"species": "C₂H₃O₂⁻", "spin": "singlet", "ωB97M-V_most_negative_donor's_charge_e": -0.8, "ωB97M-V_levels_eV": {"highest filled": -9.431, "lowest empty": 1.207}, "ωB97M-V_dipole_D": 5.56, "ωB97M-V_SMD_solvation_energy_kJ_per_mol": -301.2, "B3LYP-D4_zero_point_energy_kJ_per_mol": 126.5, "symmetry_number": 1, "searched": {"relaxations by the learned potential": 132, "constitutions ranked by DFT": 1, "forms that DFT began to relax": 1}, "its_clusters_with_outer_waters": [{"hydrogen_bonds_given_to_the_outer_waters": 0, "hydrogen_bonds_taken_from_them": 5, "ωB97M-V_charge_on_them_e": -0.38, "ωB97M-V_chemical_potential_less_that_with_no_outer_waters_kJ_per_mol": -10.3}, {"hydrogen_bonds_given_to_the_outer_waters": 0, "hydrogen_bonds_taken_from_them": 6, "ωB97M-V_charge_on_them_e": -0.39, "ωB97M-V_chemical_potential_less_that_with_no_outer_waters_kJ_per_mol": -15.6}, {"hydrogen_bonds_given_to_the_outer_waters": 0, "hydrogen_bonds_taken_from_them": 5, "ωB97M-V_charge_on_them_e": -0.39, "ωB97M-V_chemical_potential_less_that_with_no_outer_waters_kJ_per_mol": -14.6}]}, {"species": "[V(C₂H₄O₂)(OH)(H₂O)₄]²⁺", "spin": "triplet", "spins_tried": ["triplet"], "ωB97M-V_⟨S²⟩": 2.007, "coordination_number": 6, "shape": "octahedral", "opposite_each_other": ["H₂O and H₂O", "H₂O and OH", "H₂O and carboxyl O of C₂H₄O₂"], "bonds_to_the_centre": [{"donor": "carboxyl O of C₂H₄O₂", "B3LYP-D4_lengths_Å": [2.038], "ωB97M-V_bond_orders": [0.37]}, {"donor": "OH", "B3LYP-D4_lengths_Å": [1.859], "ωB97M-V_bond_orders": [0.78]}, {"donor": "H₂O", "B3LYP-D4_lengths_Å": [2.064, 2.064, 2.079, 2.084], "ωB97M-V_bond_orders": [0.33, 0.34, 0.33, 0.3]}], "ωB97M-V_charges_e": {"V": 1.51, "C₂H₄O₂": 0.1, "H₂O, on average": 0.19, "OH": -0.39}, "ωB97M-V_spin_on_the_centre": 1.99, "the_ligands'_movable_protons_are_on": {"carboxyl O": 1}, "most_positive_proton": {"on": "O", "ωB97M-V_charge_e": 0.449, "B3LYP-D4_bond_length_Å": 0.972}, "ωB97M-V_levels_eV": {"highest filled": -10.273, "lowest empty": -0.528}, "ωB97M-V_dipole_D": 8.75, "ωB97M-V_SMD_solvation_energy_kJ_per_mol": -885.1, "B3LYP-D4_zero_point_energy_kJ_per_mol": 460.1, "symmetry_number": 1, "searched": {"relaxations by the learned potential": 176, "constitutions ranked by DFT": 18, "forms that DFT began to relax": 9}, "other_forms": [{"form": "[V(C₂H₃O₂)(H₂O)₅]²⁺", "spin": "triplet", "shape": "capped trigonal prismatic", "donors": {"carboxyl O of C₂H₃O₂": 2, "H₂O": 5}, "free_energy_above_it_with_no_outer_waters_kJ_per_mol": {"ωB97M-V": 5.0, "PBE0-D3(BJ)": 13.5, "r²SCAN-D4": 5.2, "LC-ωPBE-D3(BJ)": 11.4}}, {"form": "[V(C₂H₃O₂)(H₂O)₆]²⁺", "spin": "triplet", "shape": "capped trigonal prismatic", "donors": {"carboxyl O of C₂H₃O₂": 1, "H₂O": 6}, "free_energy_above_it_with_no_outer_waters_kJ_per_mol": {"ωB97M-V": 37.6, "PBE0-D3(BJ)": 44.7, "r²SCAN-D4": 36.4, "LC-ωPBE-D3(BJ)": 46.9}}, {"form": "[V(C₂H₃O₂)(H₂O)₅]²⁺", "spin": "triplet", "shape": "octahedral", "donors": {"carboxyl O of C₂H₃O₂": 1, "H₂O": 5}, "free_energy_above_it_with_no_outer_waters_kJ_per_mol": {"ωB97M-V": 5.7, "PBE0-D3(BJ)": 6.1, "r²SCAN-D4": 9.6, "LC-ωPBE-D3(BJ)": 5.9}}], "B3LYP-D4_harmonic_wavenumbers_cm⁻¹": "24 43 55 83 97 102 117 132 150 160 162 167 186 194 216 229 247 263 290 344 359 392 398 402 431 454 469 514 593 610 615 655 657 666 680 758 945 1024 1043 1048 1345 1386 1398 1434 1490 1576 1586 1588 1588 1644 2644 3049 3138 3186 3725 3727 3729 3739 3762 3799 3800 3804 3820", "B3LYP-D4_atoms_Å": "V 0.000 0.000 0.000; O -1.866 0.199 -0.794; C -2.893 -0.513 -0.698; C -4.172 -0.109 -1.346; O -2.904 -1.616 -0.015; H -4.781 0.410 -0.586; H -3.979 0.582 -2.175; H -4.731 -0.992 -1.682; O 0.783 -0.979 -1.658; O 0.423 1.713 -1.107; O 1.922 0.057 0.751; O -0.505 -1.591 0.817; O -0.595 1.199 1.572; H 1.338 1.950 -1.332; H 2.076 -0.212 1.672; H -1.528 1.474 1.592; H 0.270 -0.918 -2.483; H 0.084 -2.362 0.753; H -0.065 2.542 -0.967; H 0.999 -1.920 -1.545; H -0.369 0.922 2.477; H -1.976 -1.772 0.400; H 2.641 -0.330 0.222", "forms_compared_with_outer_waters": {"about": "Each is from its own search, and as DFT left it. Their free energies are by ωB97M-V and B3LYP-D4's vibrations, since the learned potential's were in doubt here.", "forms": [{"form": "[V(C₂H₄O₂)(OH)(H₂O)₄]²⁺", "spin": "triplet", "shape": "octahedral", "donors": {"carboxyl O of C₂H₄O₂": 1, "H₂O": 4, "OH": 1}, "the_ligands'_movable_protons_are_on": {"carboxyl O": 1}, "free_energy_kJ_per_mol": 0}, {"form": "[V(C₂H₃O₂)(H₂O)₅]²⁺", "spin": "triplet", "shape": "octahedral", "donors": {"carboxyl O of C₂H₃O₂": 1, "H₂O": 5}, "free_energy_kJ_per_mol": 2}, {"form": "[V(C₂H₃O₂)(H₂O)₅]²⁺", "spin": "triplet", "shape": "capped trigonal prismatic", "donors": {"carboxyl O of C₂H₃O₂": 2, "H₂O": 5}, "free_energy_kJ_per_mol": 14}]}, "its_clusters_with_outer_waters": [{"hydrogen_bonds_given_to_the_outer_waters": 9, "hydrogen_bonds_taken_from_them": 1, "ωB97M-V_charge_on_them_e": 0.68, "B3LYP-D4_bonds_to_the_centre_Å": {"carboxyl O of C₂H₄O₂": [2.073], "OH": [1.896], "H₂O": [2.001, 2.044, 2.077, 2.082]}, "ωB97M-V_chemical_potential_less_that_with_no_outer_waters_kJ_per_mol": -53.2}], "the_first_cluster's_B3LYP-D4_atoms_Å": "V 0.000 0.000 0.000; O -1.716 0.696 -0.931; C -2.844 0.141 -1.031; C -3.941 0.805 -1.795; O -3.083 -1.012 -0.509; H -4.906 0.320 -1.608; H -3.979 1.872 -1.538; H -3.697 0.730 -2.868; O 0.637 -0.702 -1.762; O 0.902 1.826 -0.405; O 1.773 -0.537 0.863; O -0.921 -1.583 0.489; O -0.663 0.849 1.782; H 1.716 1.828 -0.975; H 1.797 -1.317 1.476; H -0.294 1.750 1.950; H 0.134 -0.617 -2.623; H -0.469 -2.445 0.347; H 1.050 2.417 0.373; H 1.222 -1.509 -1.804; H -0.384 0.306 2.569; H -2.181 -1.393 -0.035; H 2.571 -0.578 0.272; O 2.208 1.522 3.856; H 1.610 0.741 3.893; H 3.063 1.171 3.563; O 0.940 3.035 2.001; H 0.798 3.947 2.294; H 1.488 2.586 2.697; O -1.169 2.919 -2.636; H -1.360 2.188 -2.011; H -0.936 3.671 -2.072; O 2.889 1.688 -2.211; H 2.268 1.782 -2.978; H 3.504 2.435 -2.276; O 0.692 -3.837 0.233; H 0.453 -4.758 0.053; H 1.322 -3.563 -0.479; O 0.919 1.965 -4.091; H 1.072 2.518 -4.872; H 0.192 2.412 -3.579; O 2.313 -2.751 -1.677; H 2.564 -3.188 -2.527; H 3.051 -2.152 -1.430; O 1.593 -2.663 2.498; H 1.273 -3.260 1.776; H 2.405 -3.062 2.847; O -0.551 -0.348 -4.093; H -0.285 -1.016 -4.743; H -0.018 0.455 -4.306; O 0.352 -0.579 3.817; H -0.155 -0.822 4.607; H 0.720 -1.418 3.453; O 3.809 -0.566 -0.898; H 4.719 -0.422 -0.599; H 3.572 0.216 -1.452; O 2.885 -4.004 -4.042; H 3.607 -4.650 -3.981; H 3.162 -3.397 -4.747"}], "run_times": ["a search by a learned potential (OrbMol-v2, with a cheap continuum), with single points by B3LYP-D4 in C-PCM water in PySCF, 3 runs (3 to 22 atoms): 18 to 143 s each on 8 vCPUs (AMD EPYC, Intel Xeon).", "relaxation of the likeliest forms by B3LYP-D4 in C-PCM water, in PySCF, 2 runs (22 atoms): 965 to 1,194 s each on 8 vCPUs (AMD EPYC, Intel Xeon).", "a search by a learned potential (OrbMol-v2, with a cheap continuum), with single points and forces by B3LYP-D4 in C-PCM water in PySCF, 3 runs (22 to 26 atoms): 249 to 1,237 s each on 8 vCPUs (AMD EPYC).", "relaxation of the likeliest forms by B3LYP-D4 in C-PCM water, in PySCF, 2 runs (3 to 7 atoms): 17 to 29 s each on 4 vCPUs (AMD EPYC).", "vibrations by B3LYP-D4 in C-PCM water, in PySCF, 2 runs (3 to 7 atoms): 5 to 31 s each on 4 vCPUs (AMD EPYC).", "def2-TZVPD single points in PySCF, in four functionals in SMD water, and in ωB97M-V also in C-PCM and a vacuum, 11 runs (3 to 26 atoms): 11 to 1,528 s each on 4 vCPUs (AMD EPYC, Intel Xeon).", "vibrations by B3LYP-D4 in C-PCM water, in PySCF, 6 runs (19 to 26 atoms): 336 to 1,235 s each on 16 vCPUs (AMD EPYC, Intel Xeon).", "a search of outer waters by a learned potential (OrbMol-v2, with a cheap continuum), 9 runs (43 to 59 atoms): 577 to 934 s each on 32 vCPUs (AMD EPYC, Intel Xeon).", "relaxation with outer waters by B3LYP-D4 in C-PCM water, in PySCF, 6 runs (43 to 55 atoms): 378 to 1,602 s each on 16 vCPUs (AMD EPYC, Intel Xeon).", "def2-TZVPD single points in PySCF, in three functionals in SMD water, 3 runs (55 atoms): 1,370 to 1,705 s each on 16 vCPUs (AMD EPYC, Intel Xeon).", "vibrations with outer waters by B3LYP-D4 in C-PCM water, in PySCF, 24 runs (43 to 59 atoms): 1,061 to 4,774 s each on 32 vCPUs (AMD EPYC, Intel Xeon).", "def2-TZVPD single points in PySCF, in three functionals in SMD water, 3 runs (43 atoms): 897 to 1,159 s each on 8 vCPUs (AMD EPYC).", "relaxation of the likeliest forms by B3LYP-D4 in C-PCM water, in PySCF, 2 runs (23 to 26 atoms): 355 to 1,477 s each on 16 vCPUs (AMD EPYC).", "relaxation with outer waters by B3LYP-D4 in C-PCM water, in PySCF, 3 runs (59 atoms): 1,378 to 2,236 s each on 32 vCPUs (Intel Xeon).", "def2-TZVPD single points in PySCF, in three functionals in SMD water, 3 runs (59 atoms): 1,464 to 1,814 s each on 32 vCPUs (AMD EPYC, Intel Xeon)."]}